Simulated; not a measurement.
{"formula": "C18H42B20", "space_group": "P-1", "property": "band gap", "method": {"name": "HSE06, without phonons or spin–orbit coupling, but for the values that name the coupling", "program": "dft", "known_error": "In our tests on crystals of molecules or rare-gas atoms, HSE06's gap was 2 to 4.6 eV narrower than our G₀W₀'s and 3.8 narrower than one measured band gap, though 0.3 above one edge of absorption."}, "notes": ["Coordinates of k are in the reciprocal axes of the conventional cell."], "structure": {"cell": {"a": 7.067, "b": 9.966, "c": 10.715, "alpha": 80.83, "beta": 73.56, "gamma": 80.27}, "sites": [["C", "2i", 0.0097, 0.0355, 0.0557], ["C", "2i", 0.0542, 0.1809, 0.2822], ["C", "2i", 0.0809, 0.2472, 0.3835], ["C", "2i", 0.1169, 0.3042, 0.4637], ["C", "2i", 0.1659, 0.3779, 0.554], ["C", "2i", 0.3497, 0.3111, 0.6009], ["C", "2i", 0.3715, 0.548, 0.1919], ["C", "2i", 0.4015, 0.4061, 0.6807], ["C", "2i", 0.4175, 0.6499, 0.2678], ["H", "2i", 0.0267, 0.818, 0.2121], ["H", "2i", 0.0381, 0.3992, 0.1262], ["H", "2i", 0.0377, 0.3925, 0.639], ["H", "2i", 0.1579, 0.9895, 0.5658], ["H", "2i", 0.1912, 0.4814, 0.5055], ["H", "2i", 0.2192, 0.7497, 0.9908], ["H", "2i", 0.2207, 0.207, 0.9047], ["H", "2i", 0.2394, 0.5861, 0.1567], ["H", "2i", 0.2817, 0.9667, 0.3304], ["H", "2i", 0.2728, 0.43, 0.7633], ["H", "2i", 0.3078, 0.7226, 0.6929], ["H", "2i", 0.2892, 0.6755, 0.35], ["H", "2i", 0.3213, 0.2125, 0.659], ["H", "2i", 0.3383, 0.9896, 0.8017], ["H", "2i", 0.3464, 0.4503, 0.2526], ["H", "2i", 0.3675, 0.9378, 0.032], ["H", "2i", 0.4008, 0.2078, 0.1406], ["H", "2i", 0.4269, 0.5044, 0.62], ["H", "2i", 0.4433, 0.7466, 0.2048], ["H", "2i", 0.475, 0.2894, 0.5162], ["H", "2i", 0.496, 0.5272, 0.1065], ["B", "2i", 0.0288, 0.9377, 0.2004], ["B", "2i", 0.0341, 0.2795, 0.1379], ["B", "2i", 0.0831, 0.9541, 0.6769], ["B", "2i", 0.1169, 0.8032, 0.9222], ["B", "2i", 0.1459, 0.1708, 0.0157], ["B", "2i", 0.173, 0.7937, 0.753], ["B", "2i", 0.1804, 0.0196, 0.2608], ["B", "2i", 0.189, 0.9473, 0.8084], ["B", "2i", 0.2351, 0.0103, 0.0917], ["B", "2i", 0.2528, 0.164, 0.1462]], "relaxed_in": "r²SCAN+rVV10", "starting_structure": "a measured one from the Crystallography Open Database"}, "values": {"band_gap_eV": 5.72, "gap_type": "direct", "valence_top_at": "zone-boundary point k = (0, 0.5, 0.5)", "conduction_bottom_at": "zone-boundary point k = (0, 0.5, 0.5)", "least_direct_gap_eV": 5.72, "band_gap_with_spin_orbit_eV": 5.72}, "ground_state": {"method": "r²SCAN+rVV10", "program": "dft", "energy_above_hull_meV_per_atom": 125, "band_gap_eV": 4.86, "magnetic_order": "none"}, "notes_on_the_results": {"notes": ["The valence bands are as high at the zone-boundary point k = (0.5, 0.5, 0.5), to within 0.01 eV.", "Spin–orbit coupling doesn't change the gap in r²SCAN on this structure, and so is taken not to change HSE06's.", "The remaining notes are on the crystal's structure and ground state.", "Its volume ends 5% smaller than in the measured structure from which it began. The calculation leaves out thermal and zero-point expansion."]}, "run_times": {"this_property": ["HSE06 single point with band energies (80 atoms, 12 k-points, bands at 6 k-points): 41 s on 32 vCPUs (Intel Xeon).", "r²SCAN single point, 2 runs (80 atoms): 10 s (18 k-points) and 44 s (60 k-points) on 16 vCPUs (Intel Xeon).", "r²SCAN single point with band energies, 2 runs (80 atoms, 18 k-points): 27 s (bands at 44 k-points) and 40 s (bands at 95 k-points) on 16 vCPUs (Intel Xeon).", "r²SCAN+SOC single point with band energies (80 atoms, 18 k-points, with a search for the band edges over many further k-points): 41 s on 16 vCPUs (Intel Xeon).", "Together these used 65 vCPU-minutes.", "Of these, the runs added for a study of the band edges with spin–orbit coupling (methods run: r²SCAN, r²SCAN+SOC) used 43 vCPU-minutes.", "A calculation may also rest on runs that weren't added for it."]}}